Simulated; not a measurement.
{"material": "R-3m Ti₅Al₂C₃(0001) on P-3m1 ZrTe₂(0001)", "family": "joints between two conductors", "design": {"substrate": "ZrTe2", "film": "Ti5Al2C3", "fit": 1}, "method": "One abrupt interface between two stoichiometric slabs in vacuum, at 0 K, with the film strained to the substrate. Indices are on the axes of each space group's standard setting. Each crystal was relaxed beforehand in r²SCAN+rVV10 in VASP. The learned potential PET-MAD ranked its faces and endings, and with D3 chose the arrangement, and but for magnetic metals and some other magnets set the film's thinning and inner displacements and each slab's far face, which DFT holds as they are. r²SCAN+rVV10 in our DFT code (PAW, 480 eV, dipole correction) relaxed up to 6 Å on each side of the interface, and the same atoms of each slab alone, for up to three pairs of endings. The values are those of the pair with the highest work of separation less the cost of its two cuts, which is the potential's less what the bare slabs gain in DFT.", "check_against_measurements": {"summary": "The works were compared with published values for 30 pairs. The 6 pairs of solid elements, whose values rest on estimated surface energies, were 0.27 J/m² off (root mean square), but the 24 of a metal on a carbide, nitride or boride, mostly measured as liquid drops and then raised by 28% (the median by which the solid metals' calculated surface energies exceed their liquids' measured surface tensions), were 1.3 J/m² too high on average, and their differences hardly beat predicting none (1.15 against 1.26 J/m²). The work functions of 41 faces, nearly all of elements, were 0.31 eV off, and 0.11 eV too low on average. Works between other compounds, and the distance, are unchecked. About a fifth of the library was added after this comparison: most of its magnets, ordered alloys and semimetals, every crystal of over 24 atoms, and those with Pr, Nd or a noble gas.", "properties": {"work of separation": {"bar": "missed, with an error in a change of 1.18 J/m², against a bar of 0.45 and 1.44 for predicting no change", "least_change_taken_as_resolved": "1.45 J/m²"}, "contact potential": {"bar": "missed, with an error in a change of 0.41 eV, against a bar of 0.30 and 0.82 for predicting no change", "least_change_taken_as_resolved": "0.45 eV"}}}, "warnings": ["Nothing tests how far the two crystals would react in time, or whether this interface could be grown. Other faces, endings or oxygen contents can give very different values."], "caution": "Some of these results are doubtful; see the notes after them.", "substrate": {"formula": "ZrTe2", "space_group": "P-3m1", "lattice_lengths_A": [3.989, 3.989, 6.779], "face": "(0001)", "cells_in_the_ending": 1, "outer_planes_before_relaxing": "Te, Zr at 1.8 Å", "on_the_relaxed_bare_face": "each element's outermost atom lies at a depth of 0.0 Å for Te and 1.8 Å for Zr", "bare_work_function_eV": 5.01}, "film": {"formula": "Ti5Al2C3", "space_group": "R-3m", "lattice_lengths_A": [3.061, 3.061, 48.44], "face": "(0001)", "cells_in_the_ending": 1, "outer_planes_before_relaxing": "Ti, C at 1.1 Å, Ti at 2.4 Å", "on_the_relaxed_bare_face": "each element's outermost atom lies at a depth of 0.0 Å for Ti, 1.1 Å for C and 7.1 Å for Al", "note": "The lattice lengths are the unstrained crystal's, and the bare levels the strained film's.", "bare_work_function_eV": 4.86}, "fit": "7 cells of Ti₅Al₂C₃(0001) on 4 of ZrTe₂(0001), with [5-4-10] along [11-20], in 55.1 Å² and 94 atoms; the film is strained by −1.5% and −1.5% in the plane and +0.9% along its normal", "values": {"work_of_separation_J_per_m2": 2.07, "shortest_distance_across_A": 2.68, "contact_potential_eV": -0.15}, "standard_errors": {}, "definitions": {"work_of_separation_J_per_m2": "The energy to part the interface into two relaxed slabs, with the film still strained.", "shortest_distance_across_A": "The shortest distance between an atom of the substrate and one of the film.", "contact_potential_eV": "The film's work function less the substrate's, on the bare faces that join."}, "search": ["the learned potential PET-MAD, with D3's dispersion, relaxed 48 placings of 3 pairs of endings, and has a work of separation of 2.44 J/m² for this one", "ZrTe₂ ends, before relaxing and in one cell of its face, in Te, Zr at 1.8 Å", "Ti₅Al₂C₃ ends, before relaxing and in one cell of its face, in Ti, C at 1.1 Å, Ti at 2.4 Å"], "other_endings": [], "bonding": "shortest distance across 2.68 Å (Ti–Te, the film's atom first); contacts within 1.17 times their covalent radii and 0.7 Å of both atoms' shortest: Ti–Te 21.8 per nm² at 2.68–3.27 Å", "structure": {"cell_A": [[7.977, 0.0, 0.0], [-3.989, 6.908, 0.0], [0.0, 0.0, 40.32]], "symbols": "Te Zr Te Te Zr Te Te Zr Te Te Zr Te Te Zr Te Te Zr Te Te Zr Te Te Zr Te Al Ti C Ti Al Ti C Ti C Ti Al Ti C Ti Al Ti C Ti C Ti Al Ti C Ti Al Ti C Ti C Ti Al Ti C Ti Al Ti C Ti C Ti Al Ti C Ti Al Ti C Ti C Ti Al Ti C Ti Al Ti C Ti C Ti Al Ti C Ti Al Ti C Ti C Ti", "substrate_atoms": 24, "positions_from_the_learned_potential_A": [[1.99, 1.15, 6.87], [3.98, 6.89, 8.64], [-0.01, 2.3, 10.4], [2.06, 1.11, 13.62], [3.99, 6.88, 15.26], [-0.12, 2.2, 17.16], [-0.01, 4.6, 6.87], [5.97, 3.44, 8.64], [-2.01, 5.75, 10.4], [0.01, 4.58, 13.61], [-2.01, 3.52, 15.36], [-2.0, 5.9, 17.17], [5.98, 1.15, 6.87], [-0.01, 6.89, 8.64], [3.98, 2.3, 10.4], [5.98, 1.2, 13.62], [0.08, 6.85, 15.36], [3.99, 2.29, 17.24], [3.98, 4.6, 6.87], [1.98, 3.44, 8.64], [1.98, 5.75, 10.4], [3.95, 4.54, 13.6], [1.94, 3.4, 15.36], [2.14, 5.68, 17.17], [2.29, 2.61, 33.45], [4.0, 2.28, 31.2], [2.86, 0.97, 30.03], [2.29, 2.61, 28.87], [4.0, 2.29, 26.61], [2.29, 2.61, 24.32], [2.86, 0.97, 23.23], [3.99, 2.29, 21.92], [2.3, 2.6, 20.6], [2.87, 0.94, 19.52], [0.02, 4.58, 33.45], [1.72, 4.26, 31.2], [0.58, 2.94, 30.03], [0.01, 4.59, 28.87], [1.72, 4.26, 26.61], [0.01, 4.59, 24.32], [0.58, 2.94, 23.23], [1.73, 4.26, 21.95], [0.01, 4.59, 20.67], [0.57, 2.94, 19.63], [-0.55, 1.62, 33.45], [1.15, 1.29, 31.2], [4.0, 6.89, 30.03], [-0.56, 1.62, 28.87], [1.15, 1.3, 26.61], [-0.56, 1.63, 24.32], [4.0, 6.89, 23.23], [1.15, 1.28, 21.91], [-0.55, 1.61, 20.63], [3.99, 6.89, 19.4], [-2.26, 6.56, 33.45], [-0.56, 6.23, 31.2], [-1.7, 4.91, 30.03], [-2.27, 6.56, 28.87], [-0.56, 6.23, 26.61], [-2.27, 6.56, 24.32], [-1.7, 4.92, 23.23], [-0.57, 6.25, 21.95], [-2.3, 6.56, 20.63], [-1.7, 4.93, 19.64], [5.14, 3.6, 33.45], [-1.13, 3.27, 31.2], [5.71, 1.95, 30.03], [5.14, 3.6, 28.87], [-1.13, 3.27, 26.61], [5.14, 3.6, 24.32], [5.7, 1.95, 23.23], [-1.14, 3.26, 21.95], [5.11, 3.59, 20.6], [5.72, 1.98, 19.52], [4.57, 0.64, 33.45], [6.28, 0.31, 31.2], [1.15, 5.9, 30.03], [4.57, 0.64, 28.87], [6.28, 0.31, 26.61], [4.57, 0.64, 24.32], [1.15, 5.91, 23.23], [6.29, 0.32, 21.91], [4.57, 0.66, 20.6], [1.15, 5.9, 19.64], [2.86, 5.57, 33.45], [4.57, 5.24, 31.2], [3.43, 3.93, 30.03], [2.86, 5.57, 28.87], [4.57, 5.25, 26.61], [2.86, 5.58, 24.32], [3.43, 3.93, 23.23], [4.55, 5.25, 21.91], [2.86, 5.59, 20.63], [3.39, 3.94, 19.52]], "relaxed_positions_A": [[1.99, 1.15, 6.87], [3.98, 6.89, 8.64], [-0.01, 2.3, 10.4], [2.05, 1.13, 13.58], [3.99, 6.88, 15.2], [-0.12, 2.16, 17.16], [-0.01, 4.6, 6.87], [5.97, 3.44, 8.64], [-2.01, 5.75, 10.4], [0.01, 4.56, 13.56], [-1.99, 3.5, 15.32], [-2.02, 5.86, 17.13], [5.98, 1.15, 6.87], [-0.01, 6.89, 8.64], [3.98, 2.3, 10.4], [5.96, 1.15, 13.56], [0.06, 6.83, 15.31], [4.01, 2.26, 17.26], [3.98, 4.6, 6.87], [1.98, 3.44, 8.64], [1.98, 5.75, 10.4], [3.97, 4.53, 13.58], [1.95, 3.4, 15.33], [2.14, 5.69, 17.14], [2.29, 2.62, 33.45], [3.99, 2.29, 31.21], [2.85, 0.98, 30.03], [2.28, 2.62, 28.88], [3.99, 2.3, 26.62], [2.28, 2.63, 24.33], [2.85, 0.99, 23.23], [3.99, 2.3, 21.94], [2.3, 2.62, 20.61], [2.86, 0.96, 19.56], [0.01, 4.6, 33.45], [1.71, 4.27, 31.21], [0.57, 2.95, 30.03], [0.01, 4.6, 28.88], [1.71, 4.27, 26.62], [0.0, 4.6, 24.33], [0.57, 2.96, 23.23], [1.72, 4.28, 21.96], [0.0, 4.61, 20.64], [0.57, 2.95, 19.63], [-0.56, 1.63, 33.45], [1.14, 1.31, 31.21], [3.99, 6.9, 30.03], [-0.56, 1.64, 28.88], [1.14, 1.31, 26.62], [-0.57, 1.64, 24.33], [3.99, 6.9, 23.23], [1.14, 1.3, 21.94], [-0.55, 1.63, 20.64], [3.99, 6.9, 19.46], [-2.27, 6.57, 33.45], [-0.56, 6.24, 31.21], [-1.7, 4.93, 30.03], [-2.27, 6.57, 28.88], [-0.56, 6.25, 26.62], [-2.28, 6.57, 24.33], [-1.71, 4.93, 23.23], [-0.57, 6.25, 21.96], [-2.29, 6.57, 20.63], [-1.72, 4.93, 19.63], [5.14, 3.61, 33.45], [-1.13, 3.28, 31.21], [5.7, 1.96, 30.03], [5.13, 3.61, 28.88], [-1.13, 3.29, 26.62], [5.13, 3.61, 24.33], [5.7, 1.97, 23.24], [-1.14, 3.28, 21.96], [5.11, 3.61, 20.62], [5.72, 1.99, 19.56], [4.57, 0.65, 33.45], [6.27, 0.32, 31.21], [1.14, 5.91, 30.03], [4.56, 0.65, 28.88], [6.27, 0.32, 26.62], [4.56, 0.65, 24.33], [1.14, 5.92, 23.23], [6.28, 0.33, 21.94], [4.56, 0.68, 20.62], [1.14, 5.93, 19.63], [2.86, 5.58, 33.45], [4.56, 5.25, 31.21], [3.42, 3.94, 30.03], [2.85, 5.58, 28.88], [4.56, 5.26, 26.62], [2.85, 5.59, 24.33], [3.42, 3.94, 23.23], [4.55, 5.26, 21.94], [2.85, 5.61, 20.64], [3.4, 3.95, 19.55]], "largest_force_eV_per_A": 0.079}, "notes_on_the_results": {"warnings": ["ZrTe₂ has few states at its Fermi level, which its faces, strain or doping can therefore move, and it's calculated without spin–orbit coupling."]}, "run_times": ["structure search with the learned potential PET-MAD and D3 (94 atoms): 119 s on 16 vCPUs (AMD EPYC).", "r²SCAN+rVV10 relaxation of a slab in our DFT code, 3 runs (24 to 94 atoms): 18 to 146 s each on 16 vCPUs (AMD EPYC, Intel Xeon).", "r²SCAN+rVV10 single point of a slab in our DFT code (94 atoms): 357 s on 60 vCPUs (Intel Xeon).", "r²SCAN+rVV10 single point of a slab in our DFT code, 2 runs (24 to 70 atoms): 27 to 175 s each on 16 vCPUs (AMD EPYC, Intel Xeon)."]}